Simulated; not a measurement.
{"formula": "CeNiBi2", "space_group": "P4/nmm", "property": "band gap", "method": {"name": "HSE06, without phonons or spin–orbit coupling", "program": "dft", "known_error": "In our tests HSE06 closed several narrow gaps, of up to 0.3 eV, and an optical one of 0.75 eV. A zero can also be false where the real crystal has a lower symmetry."}, "notes": ["The run keeps the crystal's symmetry, so it could miss a gap that needs orbitals or charges to order.", "The remaining notes are on the crystal's structure and ground state.", "r²SCAN leaves the 4f electron of trivalent Ce at the Fermi level, which can make an insulator a metal. A partly filled 4f shell has several states in r²SCAN, and a calculation can end in one that is up to 0.1 eV per atom above the lowest.", "r²SCAN+rVV10 can give a metal moments that are too large, or that the real one lacks, and can choose the wrong order."], "values": {"band_gap_eV": 0.0}, "structure": {"origin_choice": 2, "cell": {"a": 4.537, "c": 9.69}, "sites": [["Ce", "2c", 0.25, 0.25, 0.2286], ["Ni", "2a", 0.75, 0.25, 0], ["Bi", "2b", 0.75, 0.25, 0.5], ["Bi", "2c", 0.25, 0.25, 0.86]], "relaxed_in": "r²SCAN+rVV10", "starting_structure": "a calculated one from the Open Quantum Materials Database"}, "ground_state": {"method": "r²SCAN+rVV10", "program": "dft", "energy_above_hull_meV_per_atom": 22, "band_gap_eV": 0.0, "band_gap_with_spin_orbit_eV": 0.0, "magnetic_order": "antiferromagnetic"}, "run_times": {"this_property": ["HSE06 single point with band energies, 2 runs (8 atoms, 72 k-points, bands at 11 k-points, spin-polarised): 4.8 to 8.8 min each on 16 vCPUs (AMD EPYC).", "PBEsol+U single point, 2 runs (8 atoms, 18 k-points, spin-polarised): 23 to 60 s each on 4 vCPUs (Intel Xeon).", "PBEsol+U search for the lowest filling of the orbitals (8 atoms, 18 k-points, spin-polarised, light settings): 58 s on 4 vCPUs (Intel Xeon).", "Together these used 3.8 vCPU-hours."]}}